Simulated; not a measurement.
{"formula": "BaMgHgCl6", "space_group": "P312", "property": "effective masses", "method": {"name": "r²SCAN+rVV10 without spin–orbit coupling or phonons, as the bare bands' conductivity masses, averaged over each edge's carriers at 300 K", "program": "The DFT code and BoltzTraP2 26.3.1", "known_error": "We have no test on bands as narrow as its holes', whose masses depend strongly on the functional, and whose real carriers often hop as small polarons, while in our tests the electrons' masses of 12 semiconductors were 8% off HSE06's."}, "notes": ["A carrier's mass is the harmonic mean over directions.", "The distance to the next band is the least at one k-point, among the states within 0.1 eV of the edge.", "Spin–orbit coupling on its heavy atoms can change the masses markedly.", "Coordinates of k are in the reciprocal axes of the conventional cell.", "The remaining notes are on the crystal's structure and ground state.", "The gap of a halide in r²SCAN+rVV10 is typically 25 to 35% too narrow, by our tests."], "values": {"electron_mass_mₑ": 0.84, "electron_masses_by_direction_mₑ": {"in the ab plane": 0.86, "along c": 0.8}, "electron_density_of_states_mass_mₑ": 0.77, "effective_density_of_conduction_states_at_300_K_per_cm3": 1.7e+19, "conduction_bottom_at": "Γ", "distance_to_the_next_conduction_band_eV": 2.79, "hole_mass_mₑ": 4.8, "hole_masses_by_direction_mₑ": {"in the ab plane": 4.2, "along c": 6.4}, "hole_density_of_states_mass_mₑ": 8.9, "effective_density_of_valence_states_at_300_K_per_cm3": 6.7e+20, "valence_top_at": "near k = (0.33, 0.33, 0.14)", "distance_to_the_next_valence_band_eV": 0.0}, "structure": {"cell": {"a": 6.713, "c": 6.542}, "sites": [["Ba", "1a", 0, 0, 0], ["Mg", "1d", "1/3", "2/3", 0.5], ["Hg", "1f", "2/3", "1/3", 0.5], ["Cl", "6l", 0.0183, 0.3785, 0.7248]], "relaxed_in": "r²SCAN+rVV10", "starting_structure": "a calculated one from the Alexandria database"}, "ground_state": {"method": "r²SCAN+rVV10", "program": "dft", "energy_above_hull_meV_per_atom": 59, "magnetic_order": "none"}, "run_times": {"this_property": ["r²SCAN+rVV10 single point with band energies, 3 runs (9 atoms, 4×4×4 k-mesh): from 13 s (bands at 1 k-point) to 27 s (bands at 51 k-points) on 4 vCPUs (Intel Xeon), summing to 65 s.", "r²SCAN+rVV10 single point with band energies, 3 runs (9 atoms, 4×4×4 k-mesh): from 17 s (bands at 185 k-points) to 21 s (bands at 320 k-points) on 16 vCPUs (Intel Xeon), summing to 57 s.", "BoltzTraP2, band interpolation and Boltzmann transport (9 atoms, 3 bands, 233 irreducible k-points): 5 s on 4 vCPUs (AMD EPYC).", "Together these used 20 vCPU-minutes."]}}